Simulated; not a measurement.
{"formula": "Cd5TeS4", "space_group": "R3m", "property": "Seebeck coefficient against doping and temperature", "of": {"carriers": "electrons"}, "method": {"name": "Boltzmann equation at a constant relaxation time, on HSE06's bands with spin–orbit coupling, as our own script fitted them to its levels and r²SCAN's", "program": "Our DFT code and BoltzTraP2 26.3.1", "known_error": "In our tests on five undoped semimetals at 300 K, it had the wrong sign in two, and missed the measured coefficients by 8 to 79 μV/K, while it gave another, Fe₂VAl, a false gap of about 1 eV. In later tests with our DFT code on ScAs and WSi₂, whose bands overlap by over 1 eV, it had the right signs, and missed their small coefficients by up to 7 μV/K. In our tests on 16 doped crystals with gaps under 1 eV in r²SCAN, it missed 66 measured coefficients by 20 μV/K in the median, and nine in ten by under 70."}, "notes": ["BoltzTraP2 interpolated the bands from 57 k-points that symmetry leaves distinct, and misses further points near the edges by about 1 meV.", "The undoped values hang on the gap, and the coefficient above all on the assumption that electrons and holes have the same relaxation time. At 300 K they hold only for a perfect crystal, since a real one's defects can outnumber so few carriers.", "Each mass is that of one parabolic band with as many electrons and the same conductivity or Seebeck coefficient. Those are of the electrons alone, and count the undoped crystal's own among them.", "The values without an axis are for grains of all orientations side by side.", "While one sign of carrier conducts, the coefficient depends on how the relaxation time changes with energy, and not on its length. The second set of values has scattering in proportion to the density of states, which in doped crystals missed measurements by more, nearly always falling short, and sometimes had the wrong sign.", "The highest power factor is sought among the dopings of 10¹⁷ to 10²¹ per cm³ that give the coefficient the carriers' own sign, and leave the Fermi level within 0.5 eV of the gap.", "Doping only moves the Fermi level in the static crystal's bands, which is crude at 10²¹ per cm³. Phonon drag and polarons are left out, and whether the crystal can be so doped or so heated isn't calculated.", "The remaining notes are on the crystal's structure and ground state.", "With spin–orbit coupling a gap in r²SCAN+rVV10 is usually too narrow, so it needn't be nearer the real one than the gap without."], "caution": "Some of these results are doubtful; see the notes after them.", "structure": {"cell": {"a": 4.226, "c": 51.896}, "sites": [["Cd", "3a", 0, 0, 0], ["Cd", "3a", 0, 0, 0.1909], ["Cd", "3a", 0, 0, 0.3966], ["Cd", "3a", 0, 0, 0.5883], ["Cd", "3a", 0, 0, 0.7938], ["Te", "3a", 0, 0, 0.6425], ["S", "3a", 0, 0, 0.0485], ["S", "3a", 0, 0, 0.2399], ["S", "3a", 0, 0, 0.4456], ["S", "3a", 0, 0, 0.8427]], "relaxed_in": "r²SCAN+rVV10", "starting_structure": "a calculated one from the Alexandria database"}, "values": {"net_doping_per_cm3": [1e+18, 1e+19, 1e+20, 1e+21], "seebeck_coefficient_microvolt_per_K": {"300 K": [-252, -95, -26, null], "600 K": [-260, -163, -51, null], "900 K": [-146, -195, -75, null]}, "seebeck_coefficient_with_scattering_by_density_of_states_microvolt_per_K": {"300 K": [-200, -57, -8, null], "600 K": [-255, -111, -17, null], "900 K": [-199, -146, -29, null]}, "seebeck_coefficient_by_axis_microvolt_per_K": {"a": {"300 K": [-251, -94, -27, null], "600 K": [-230, -162, -54, null], "900 K": [-89, -188, -80, null]}, "c": {"300 K": [-256, -96, -25, null], "600 K": [-330, -165, -44, null], "900 K": [-307, -209, -62, null]}}, "conductivity_over_relaxation_time_1e18_per_ohm_m_s": {"300 K": [0.18, 1.6, 12, null], "600 K": [0.21, 1.5, 11, null], "900 K": [0.58, 1.5, 11, null]}, "conductivity_over_relaxation_time_by_axis_1e18_per_ohm_m_s": {"a": {"300 K": [0.18, 1.6, 11, null], "600 K": [0.22, 1.5, 11, null], "900 K": [0.64, 1.5, 11, null]}, "c": {"300 K": [0.17, 1.6, 12, null], "600 K": [0.19, 1.5, 11, null], "900 K": [0.45, 1.5, 10, null]}}, "undoped_seebeck_coefficient_microvolt_per_K": {"300 K": -183, "600 K": -121, "900 K": -107}, "undoped_seebeck_coefficient_with_scattering_by_density_of_states_microvolt_per_K": {"300 K": -489, "600 K": -266, "900 K": -196}, "undoped_seebeck_coefficient_by_axis_microvolt_per_K": {"a": {"300 K": -56, "600 K": -39, "900 K": -42}, "c": {"300 K": -643, "600 K": -399, "900 K": -322}}, "undoped_conductivity_over_relaxation_time_1e18_per_ohm_m_s": {"300 K": 0.0027, "600 K": 0.12, "900 K": 0.53}, "undoped_conductivity_over_relaxation_time_by_axis_1e18_per_ohm_m_s": {"a": {"300 K": 0.0031, "600 K": 0.14, "900 K": 0.61}, "c": {"300 K": 0.0017, "600 K": 0.084, "900 K": 0.37}}, "undoped_carriers_of_each_sign_per_cm3": {"300 K": 1e+16, "600 K": 5.3e+17, "900 K": 2.6e+18}, "fermi_level_above_the_conduction_band_bottom_eV": {"300 K": [0.0, 0.1, 0.4, null], "600 K": [-0.06, 0.08, 0.4, null], "900 K": [-0.07, 0.04, 0.38, null]}, "conductivity_mass_in_electron_masses": {"300 K": [0.16, 0.18, 0.24, null], "600 K": [0.18, 0.19, 0.25, null], "900 K": [0.19, 0.2, 0.26, null]}, "seebeck_mass_in_electron_masses": {"300 K": [0.15, 0.16, 0.19, null], "600 K": [0.16, 0.16, 0.18, null], "900 K": [0.16, 0.17, 0.18, null]}, "highest_power_factor_over_relaxation_time_1e10_W_per_m_K2_s": {"300 K": 1.5, "600 K": 4.2, "900 K": 7.3}, "doping_at_that_power_factor_per_cm3": {"300 K": 5e+18, "600 K": 2e+19, "900 K": 3e+19}, "seebeck_coefficient_at_that_power_factor_microvolt_per_K": {"300 K": -132, "600 K": -132, "900 K": -131}, "gap_of_these_bands_eV": 0.31}, "ground_state": {"method": "r²SCAN+rVV10", "program": "our DFT code", "energy_above_hull_meV_per_atom": 33, "magnetic_order": "none"}, "repeats": [{"of": "Boltzmann transport at a constant relaxation time", "report": ["Where the record gives no value, any figure that this repeat has for it isn't a value either.", "VASP repeated HSE06, without spin–orbit coupling and on a coarser k-mesh, at 26 of the fit's k-points, chiefly those near the carriers' band edges. Its levels near the edges there differ from our DFT code's by up to 4 meV, and the fit was made again with those differences added. What the finer mesh and the coupling do to the bands is still our DFT code's, and is unchecked. The interpolation, the sums and what is assumed of the scattering are the same for both codes.", "The bands then have a gap of 0.31 eV.", "At the same dopings, the Seebeck coefficients in μV/K are −252, −94, −26 and none at 300 K; −257, −163, −51 and none at 600 K; −144, −194, −74 and none at 900 K.", "Undoped, the coefficient is −182 at 300 K; −121 at 600 K; −107 at 900 K.", "The doped conductivities over the relaxation time, in 10¹⁸/(Ω m s), are 0.18, 1.6, 12 and none at 300 K; 0.21, 1.5, 11 and none at 600 K; 0.59, 1.5, 11 and none at 900 K."], "run_times": {"this_calculation": ["Our DFT code, HSE06 single point with band energies, 5 runs (10 atoms, 16 k-points): from 30 s (bands at 6 k-points) to 49 s (bands at 5 k-points) on 16 vCPUs (Intel Xeon), summing to 3.3 min.", "BoltzTraP2, band interpolation and Boltzmann transport (10 atoms, 8 bands, 57 irreducible k-points): 7 s on 4 vCPUs (AMD EPYC).", "BoltzTraP2, band interpolation and search for valleys (10 atoms, 8 bands, 57 irreducible k-points): 6 s on 4 vCPUs (AMD EPYC)."]}}], "notes_on_the_results": {"notes": ["The bands are r²SCAN's, corrected by a fit to HSE06's own levels at 34 k-points. Near the edges the fit misses a point that is left out of it by about 6 meV, on average.", "The bands have a gap of 0.31 eV, against next to no gap or overlap in r²SCAN with spin–orbit coupling. HSE06 was made self-consistent on a thin k-mesh, which can widen a narrow gap by about 0.05 eV.", "Within 0.3 eV of their bottom, the conduction bands have minima at Γ (one valley).", "The undoped crystal's own electrons and holes change the coefficient by 10 μV/K or more up to 10¹⁸ per cm³ at 600 K and up to 10¹⁹ at 900 K, and the second set's often at heavier doping and lower temperature too. Those values hang on the gap, and on giving electrons and holes the same relaxation time.", "A null Seebeck coefficient at one doping is where the Fermi level would lie over 0.5 eV beyond the gap, which wasn't calculated.", "The remaining notes are on the crystal's structure and ground state.", "Another structure of this formula, one from the Materials Project in space group I-4m2, lies 10 meV per atom below the crystal.", "In r²SCAN+rVV10, a gap as narrow as this crystal's is often half the real one, or less."]}, "run_times": {"this_property": ["Our DFT code, r²SCAN single point, 2 runs (10 atoms): 9 s (49 k-points) and 15 s (169 k-points) on 4 vCPUs (AMD EPYC).", "Our DFT code, r²SCAN single point with band energies, 2 runs (10 atoms, 121 k-points): 14 s (bands at 3 k-points) and 29 s (bands at 60 k-points) on 4 vCPUs (AMD EPYC).", "Our DFT code, r²SCAN+SOC single point with band energies, 5 runs (10 atoms, 100 k-points): from 18 s (bands at 4 k-points) to 47 s (bands at 21 k-points) on 16 vCPUs (Intel Xeon), summing to 2.3 min.", "Our DFT code, HSE06+SOC single point with band energies, 2 runs (10 atoms, 16 k-points, light settings): 9.7 min (bands at 18 k-points) and 9.7 min (bands at 12 k-points) on 16 vCPUs (Intel Xeon).", "BoltzTraP2, band interpolation and Boltzmann transport (10 atoms, 8 bands, 57 irreducible k-points): 6 s on 4 vCPUs (AMD EPYC).", "BoltzTraP2, band interpolation and search for valleys (10 atoms, 8 bands, 57 irreducible k-points): 5 s on 4 vCPUs (AMD EPYC)."]}}